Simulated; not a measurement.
{"material": "amorphous SiO₂/largely crystalline HfO₂ with an oxide layer of B", "family": "dipole layers between amorphous silica and largely crystalline hafnia", "design": {"dopant": "B", "codopant": null, "share": 50}, "added_cations_1e14_per_cm2": {"B": 7.26}, "method": "Learned potentials made this structure. NEP89 quenched the two films, and PET-MAD relaxed them, and then, with every mass set to 25 u, melted the middle of the stack at 5000 K, held it at 3200 K for 4.5 ps, cooled it to 1400 K in 9 ps and then to 100 K, and relaxed it. r²SCAN at 500 eV (PAW, Γ point, dipole correction) then relaxed it for up to 12 steps, towards 0.12 eV/Å. Atoms tagged 0 stayed where the potentials put them, and those tagged 2 moved as one body. A threshold shift is the vacuum step of a blank, which is the same stack with a layer of HfO₂, less this stack's.", "check_against_measurements": "This method missed its check: for six elements, differences between mean shifts were 0.32 V off, where 0.25 was allowed and predicting no change gives 0.44. That supports a large change's direction, and not its size. The other quantities are unchecked. No measured shift was compared for B.", "limits": "There is no silicon channel, gate metal or fixed charge, and the layer was put at the interface by hand. The potentials have no explicit long-range electrostatics. PET-MAD's energies favour large dipoles more than r²SCAN's do, so it probably exaggerates differences between layers. The slab's free faces can set its gap.", "note": "This is one small glass. Its step scatters by about 0.8 V from glass to glass, so only the mean of many is a prediction. A state's shares are as the DFT code divides it among the atoms, and another division would give other shares.", "caution": "Some of these results are doubtful; see the notes after them.", "zero_of_the_shifts": "The blank only adds HfO₂ to HfO₂, which should shift nothing, yet its vacuum step lies 0.26 ± 0.05 V from that of the stack with no layer, for an unknown cause. So the zero of these shifts is unsure by about that much, and those from the blank were mostly more negative than the measured ones. This layer's mean shift is negative from the blank and positive from the stack with no layer, so the calculation doesn't show which way it moves a threshold.", "threshold_shift_of_all_cells_V": {"mean": -0.07, "standard_error": 0.08, "cells": 127, "mean_from_the_stack_with_no_layer": 0.189}, "r2SCAN": {"vacuum_step_hafnia_less_silica_eV": -2.308, "slab_gap_eV": 3.945, "highest_filled_state_shares": {"O": 0.95, "Si": 0.04, "Hf": 0.01, "B": 0.0}, "lowest_empty_state_shares": {"O": 0.37, "Si": 0.0, "Hf": 0.62, "B": 0.0}, "threshold_shift_V": 0.385, "largest_force_left_eV_per_angstrom": 0.117, "dopants": {"B": {"effective_coordination_number": 2.95, "oxygen_bond_angstrom": 1.368, "share_of_its_oxygens_on_Si": 0.35, "share_of_its_oxygens_on_Hf": 0.65}}, "Si_O_Si_bridges": 43, "oxygens_on_one_Si": 11, "O_O_bonds": 0}, "structure_from_the_learned_potentials": {"cell_angstrom": [10.5, 10.5, 29.0], "elements": "O O O O O Si O Si O O O O Si O Si O Si O Si O O O O Si O Si Si Si O Si O O O Si O Si Si O Si Si O O Si O O Si O Si O O O O O O O Si Si O O O O Si O O O O O O Si O O Si O O O O Hf O Hf Hf Hf Hf O O O O O O O Hf O O O O O O Hf O Hf Hf O O O O O O Hf O O O O Hf O Hf O O O Hf O Hf O O O O Hf O O O O O Hf Hf Hf O O Hf Hf O O Hf O Hf Hf Hf B O O B O B O O B B O B O O B O O O O B", "tags": "11101000101010011001111111101001000111111101001000110011101000000100001011211122222121222121112122121111212211212121222222112212221211111211211211111111111111111111", "positions_angstrom": [[4.292, 1.936, 10.501], [2.387, 7.523, 10.03], [5.962, 5.821, 11.328], [7.817, 4.798, 8.198], [8.259, 3.103, 11.211], [1.522, 1.25, 6.448], [5.402, 3.393, 7.941], [4.64, 0.647, 6.579], [5.623, 9.619, 13.374], [2.52, 8.545, 5.627], [4.05, 4.658, 9.945], [1.077, 5.396, 6.928], [5.3, 0.917, 9.742], [9.558, 6.74, 8.159], [8.636, 4.002, 7.042], [9.309, 1.183, 9.504], [2.556, 7.249, 11.653], [3.071, 0.876, 6.333], [10.462, 2.067, 8.801], [3.253, 8.649, 12.138], [1.341, 6.869, 12.705], [7.798, 6.896, 10.02], [3.584, 0.635, 12.405], [9.149, 4.429, 11.551], [0.298, 1.309, 12.185], [1.274, 6.205, 14.226], [3.706, 9.928, 11.272], [1.106, 8.886, 6.345], [8.341, 5.617, 12.294], [4.436, 5.568, 5.946], [0.708, 10.421, 5.885], [0.719, 2.802, 10.027], [4.964, 9.688, 5.945], [10.241, 6.297, 6.74], [1.336, 2.779, 5.842], [8.949, 9.72, 14.901], [4.609, 5.023, 11.402], [6.82, 1.368, 9.941], [3.843, 2.356, 12.118], [8.221, 1.58, 10.649], [3.519, 6.017, 12.006], [9.603, 5.026, 10.119], [2.011, 4.146, 6.474], [10.341, 5.545, 14.604], [1.316, 8.785, 7.971], [4.153, 4.334, 8.426], [2.356, 2.971, 12.036], [5.995, 3.208, 6.417], [0.04, 7.7, 5.962], [4.352, 5.691, 7.567], [10.47, 3.918, 12.319], [7.027, 8.012, 12.303], [7.597, 3.036, 6.311], [9.241, 5.176, 6.073], [2.774, 10.041, 9.901], [0.847, 2.734, 11.63], [7.3, 6.637, 11.546], [9.753, 3.099, 7.783], [7.653, 8.962, 14.355], [5.626, 4.54, 5.552], [3.855, 8.33, 7.866], [4.02, 8.399, 6.236], [4.667, 7.1, 5.5], [5.421, 1.825, 5.813], [1.115, 1.322, 7.992], [5.171, 10.001, 10.58], [2.792, 3.655, 7.827], [5.012, 0.698, 8.163], [2.661, 8.774, 8.889], [3.067, 4.83, 5.432], [4.85, 3.66, 12.194], [8.626, 5.834, 9.128], [3.969, 2.346, 13.982], [7.706, 2.061, 18.47], [2.203, 2.032, 23.566], [8.363, 0.443, 15.885], [4.208, 9.035, 19.602], [10.366, 6.827, 17.076], [7.453, 8.429, 23.139], [2.201, 5.843, 22.044], [0.452, 8.43, 23.142], [0.453, 3.179, 23.141], [7.453, 6.956, 21.751], [9.198, 0.336, 19.862], [0.452, 9.681, 21.557], [6.098, 3.812, 16.607], [0.453, 1.708, 21.752], [5.704, 7.284, 23.565], [0.453, 4.431, 21.559], [4.496, 0.397, 14.384], [9.2, 9.723, 23.513], [6.054, 8.348, 19.643], [2.149, 5.792, 19.979], [6.016, 0.85, 15.543], [9.201, 2.032, 23.565], [2.434, 3.311, 19.042], [3.953, 8.429, 23.143], [7.451, 1.707, 21.751], [6.747, 3.761, 18.459], [5.702, 5.843, 22.043], [3.918, 7.137, 18.768], [4.928, 3.121, 19.084], [5.83, 5.499, 19.759], [1.273, 7.515, 15.253], [2.202, 7.283, 23.568], [0.2, 0.095, 17.497], [5.701, 0.594, 22.041], [9.202, 7.282, 23.567], [5.37, 0.344, 19.779], [2.387, 0.445, 19.804], [3.95, 4.429, 21.56], [0.576, 10.105, 19.325], [7.452, 9.68, 21.556], [3.798, 3.915, 15.378], [3.95, 9.679, 21.558], [7.888, 5.386, 17.973], [2.2, 9.724, 23.516], [2.202, 0.594, 22.042], [0.453, 6.957, 21.752], [9.202, 0.594, 22.04], [5.702, 2.033, 23.566], [5.702, 4.475, 23.518], [7.653, 5.149, 15.321], [9.287, 6.114, 19.998], [7.452, 3.179, 23.142], [3.952, 1.707, 21.753], [1.287, 8.303, 19.103], [3.952, 6.956, 21.755], [7.45, 4.43, 21.558], [2.199, 4.474, 23.518], [7.519, 6.822, 19.367], [9.202, 5.843, 22.043], [7.355, 10.049, 19.323], [9.861, 10.38, 13.759], [6.782, 10.147, 17.433], [3.666, 1.65, 18.536], [3.836, 4.93, 19.352], [9.202, 4.472, 23.515], [3.748, 9.858, 17.8], [9.454, 1.641, 17.527], [5.703, 9.725, 23.515], [0.495, 6.483, 19.051], [9.384, 5.043, 16.229], [3.952, 3.178, 23.143], [3.592, 9.148, 16.6], [3.774, 5.416, 17.261], [3.774, 7.772, 16.496], [0.173, 7.716, 16.032], [3.313, 9.842, 15.489], [1.08, 3.472, 18.676], [9.57, 3.111, 16.292], [5.344, 4.953, 14.746], [9.711, 0.615, 12.62], [6.743, 8.878, 13.319], [9.764, 8.687, 15.799], [6.978, 0.3, 16.285], [8.483, 8.438, 18.874], [2.409, 5.093, 14.628], [3.821, 6.797, 17.442], [8.512, 0.613, 11.947], [3.511, 2.336, 16.737], [0.629, 4.642, 18.105], [0.276, 2.405, 18.811], [6.418, 4.674, 15.522]]}, "structure_after_r2SCAN": {"cell_angstrom": [10.5, 10.5, 29.0], "elements": "O O O O O Si O Si O O O O Si O Si O Si O Si O O O O Si O Si Si Si O Si O O O Si O Si Si O Si Si O O Si O O Si O Si O O O O O O O Si Si O O O O Si O O O O O O Si O O Si O O O O Hf O Hf Hf Hf Hf O O O O O O O Hf O O O O O O Hf O Hf Hf O O O O O O Hf O O O O Hf O Hf O O O Hf O Hf O O O O Hf O O O O O Hf Hf Hf O O Hf Hf O O Hf O Hf Hf Hf B O O B O B O O B B O B O O B O O O O B", "tags": "11101000101010011001111111101001000111111101001000110011101000000100001011211122222121222121112122121111212211212121222222112212221211111211211211111111111111111111", "positions_angstrom": [[4.385, 1.926, 10.494], [2.403, 7.523, 10.022], [5.963, 5.873, 11.314], [7.817, 4.798, 8.198], [8.294, 3.037, 11.2], [1.522, 1.25, 6.448], [5.402, 3.393, 7.941], [4.64, 0.647, 6.579], [5.722, 9.602, 13.316], [2.52, 8.545, 5.627], [4.047, 4.664, 9.945], [1.077, 5.396, 6.928], [5.342, 0.869, 9.729], [9.558, 6.74, 8.159], [8.636, 4.002, 7.042], [9.352, 1.14, 9.502], [2.575, 7.245, 11.636], [3.071, 0.876, 6.333], [10.462, 2.067, 8.801], [3.267, 8.642, 12.13], [1.355, 6.857, 12.677], [7.828, 6.893, 10.034], [3.632, 0.626, 12.37], [9.168, 4.375, 11.53], [0.388, 1.282, 12.152], [1.337, 6.18, 14.184], [3.703, 9.91, 11.246], [1.106, 8.886, 6.345], [8.334, 5.536, 12.286], [4.436, 5.568, 5.946], [0.708, 10.421, 5.885], [0.725, 2.816, 10.012], [4.964, 9.688, 5.945], [10.241, 6.297, 6.74], [1.336, 2.779, 5.842], [9.051, 9.711, 14.884], [4.632, 5.04, 11.386], [6.874, 1.25, 9.961], [3.907, 2.356, 12.082], [8.272, 1.51, 10.653], [3.539, 6.021, 12.004], [9.598, 4.998, 10.106], [2.011, 4.146, 6.474], [10.405, 5.536, 14.581], [1.316, 8.785, 7.971], [4.153, 4.334, 8.426], [2.414, 2.962, 11.988], [5.995, 3.208, 6.417], [0.04, 7.7, 5.962], [4.352, 5.691, 7.567], [10.498, 3.884, 12.305], [7.173, 7.982, 12.329], [7.597, 3.036, 6.311], [9.241, 5.176, 6.073], [2.747, 10.045, 9.903], [0.898, 2.722, 11.604], [7.34, 6.608, 11.552], [9.753, 3.099, 7.783], [7.733, 8.989, 14.357], [5.626, 4.54, 5.552], [3.855, 8.33, 7.866], [4.02, 8.399, 6.236], [4.667, 7.1, 5.5], [5.421, 1.825, 5.813], [1.115, 1.322, 7.992], [5.158, 9.943, 10.536], [2.792, 3.655, 7.827], [5.012, 0.698, 8.163], [2.661, 8.774, 8.889], [3.067, 4.83, 5.432], [4.902, 3.673, 12.159], [8.626, 5.834, 9.128], [4.059, 2.341, 13.926], [7.745, 2.02, 18.348], [2.24, 2.022, 23.465], [8.461, 0.42, 15.878], [4.232, 9.009, 19.51], [10.432, 6.802, 17.03], [7.49, 8.419, 23.038], [2.238, 5.833, 21.943], [0.489, 8.42, 23.041], [0.49, 3.169, 23.04], [7.49, 6.946, 21.65], [9.231, 0.312, 19.752], [0.489, 9.671, 21.456], [6.124, 3.804, 16.542], [0.49, 1.698, 21.651], [5.74, 7.274, 23.464], [0.49, 4.421, 21.458], [4.608, 0.393, 14.302], [9.237, 9.713, 23.412], [6.083, 8.338, 19.566], [2.206, 5.775, 19.891], [6.136, 0.891, 15.44], [9.238, 2.022, 23.464], [2.486, 3.288, 18.971], [3.99, 8.419, 23.042], [7.488, 1.696, 21.65], [6.801, 3.726, 18.377], [5.739, 5.833, 21.942], [3.962, 7.116, 18.672], [4.986, 3.1, 19.006], [5.871, 5.486, 19.671], [1.368, 7.473, 15.231], [2.239, 7.272, 23.467], [0.322, 0.124, 17.412], [5.738, 0.584, 21.94], [9.239, 7.272, 23.466], [5.394, 0.339, 19.675], [2.439, 0.415, 19.717], [3.987, 4.419, 21.459], [0.624, 10.095, 19.232], [7.489, 9.67, 21.455], [3.876, 3.9, 15.309], [3.987, 9.669, 21.457], [7.955, 5.336, 17.908], [2.237, 9.714, 23.415], [2.238, 0.584, 21.941], [0.49, 6.947, 21.652], [9.239, 0.584, 21.939], [5.739, 2.023, 23.465], [5.738, 4.465, 23.417], [7.728, 5.097, 15.277], [9.318, 6.139, 19.911], [7.489, 3.168, 23.041], [3.989, 1.697, 21.652], [1.338, 8.293, 19.038], [3.989, 6.945, 21.654], [7.487, 4.42, 21.458], [2.236, 4.464, 23.418], [7.55, 6.816, 19.261], [9.24, 5.833, 21.942], [7.382, 10.028, 19.204], [9.975, 10.386, 13.766], [6.79, 10.097, 17.32], [3.73, 1.622, 18.456], [3.884, 4.904, 19.254], [9.239, 4.462, 23.414], [3.802, 9.818, 17.711], [9.535, 1.641, 17.454], [5.74, 9.714, 23.414], [0.548, 6.468, 18.99], [9.451, 5.013, 16.198], [3.989, 3.168, 23.042], [3.705, 9.113, 16.503], [3.828, 5.392, 17.166], [3.898, 7.742, 16.394], [0.257, 7.683, 15.986], [3.45, 9.815, 15.394], [1.124, 3.454, 18.639], [9.701, 3.09, 16.22], [5.416, 4.94, 14.666], [9.812, 0.59, 12.607], [6.85, 8.869, 13.3], [9.862, 8.663, 15.76], [7.05, 0.292, 16.205], [8.51, 8.428, 18.751], [2.475, 5.067, 14.565], [3.894, 6.772, 17.342], [8.602, 0.566, 11.958], [3.595, 2.316, 16.674], [0.668, 4.623, 18.07], [0.31, 2.399, 18.796], [6.48, 4.646, 15.449]]}, "notes_on_the_results": {"known_limit": "The melt's height was fixed by an assumed volume for each oxide, mostly near its crystal's, so the added thickness largely repeats that input, and says little about which volumes suit a glass. Also, the blank's own HfO₂ opens about two Si–O–Si bridges a cell, and leaves about four more oxygens on one Si, so a gain in bridges against the blank needn't mean that a layer makes any. "}, "run_times": ["melt and quench of 2 cells with the learned potential PET-MAD, 64 runs (164 atoms): 2,351 to 4,803 s each on 4 vCPUs (AMD EPYC, Intel Xeon).", "r²SCAN relaxation, 128 runs (164 atoms): 96 to 655 s each on 16 vCPUs (AMD EPYC, Intel Xeon).", "HSE06 single point, 4 runs (164 atoms): 414 to 902 s each on 16 vCPUs (AMD EPYC, Intel Xeon)."]}